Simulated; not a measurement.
{"formula": "Pb2NbO2(SeO3)2Cl", "space_group": "P2_1", "property": "relaxed structure and ground state", "method": {"name": "LDA", "program": "dft", "in_general": "The crystal is relaxed with density functional theory in a plane-wave PAW code, using LDA, the local density approximation, with spin. DFT starts from a learned potential's guess (PET-MAD or PET-OMat) where that lies near the starting structure, and from the starting structure too where the guess goes far. A few collinear magnetic orders are tried wherever a moment survives, and the relaxation keeps the starting symmetry unless such an order lowers it. All this is at 0 K, for perfectly ordered crystals, without zero-point energy, spin–orbit coupling, a Hubbard U or long-range dispersion forces.", "caveats": ["Spin–orbit coupling, which is left out, may narrow this gap. In our tests on 186 insulators with lead, pooled over methods from PBE and r²SCAN to hybrids and G₀W₀, it took 0.3 eV off the gap in the median, and up to 1.4.", "Its PAW files were made for PBE, and in tests two programs' LDA formation energies typically differed by 0.01 eV per atom, and by 0.02 in oxides."]}, "structure": {"cell": {"a": 8.31, "b": 5.345, "c": 10.514, "beta": 111.27}, "sites": [["Pb", "2a", 0.185, 0, 0.2042], ["Pb", "2a", 0.3042, 0.4605, 0.5213], ["Nb", "2a", 0.3415, 0.4665, 0.9348], ["Se", "2a", 0.1217, 0.9628, 0.7957], ["Se", "2a", 0.49, 0.4501, 0.2745], ["Cl", "2a", 0.1367, 0.9402, 0.4605], ["O", "2a", 0.0896, 0.4057, 0.2712], ["O", "2a", 0.1188, 0.2453, 0.8766], ["O", "2a", 0.1765, 0.7567, 0.9343], ["O", "2a", 0.3192, 0.3797, 0.1279], ["O", "2a", 0.3338, 0.5535, 0.7688], ["O", "2a", 0.4201, 0.7091, 0.334], ["O", "2a", 0.4398, 0.2283, 0.3741], ["O", "2a", 0.4606, 0.1478, 0.9503]], "relaxed_in": "LDA", "starting_structure": "a measured one from the Crystallography Open Database", "before_relaxation": {"space_group": "P2_1", "cell": {"a": 8.511, "b": 5.415, "c": 10.73, "beta": 111.75}, "sites": [["Pb", "2a", 0.1832, 0, 0.1984], ["Pb", "2a", 0.3039, 0.458, 0.5168], ["Nb", "2a", 0.341, 0.4547, 0.9334], ["Se", "2a", 0.1165, 0.9561, 0.7982], ["Se", "2a", 0.4852, 0.449, 0.2735], ["Cl", "2a", 0.1339, 0.9346, 0.4528], ["O", "2a", 0.0914, 0.4043, 0.267], ["O", "2a", 0.1236, 0.2253, 0.8846], ["O", "2a", 0.174, 0.7423, 0.9293], ["O", "2a", 0.3194, 0.3875, 0.1291], ["O", "2a", 0.3281, 0.5164, 0.7678], ["O", "2a", 0.4209, 0.701, 0.3358], ["O", "2a", 0.44, 0.2256, 0.3682], ["O", "2a", 0.4679, 0.1475, 0.9633]]}}, "values": {"volume_Å3_per_atom": 15.54, "density_g_per_cm3": 6.32, "formation_energy_eV_per_atom": -1.68, "band_gap_eV": 2.33, "least_direct_gap_eV": 2.5, "magnetic_order": "none"}, "measured": ["Measured at an unlisted temperature: a = 8.511 Å, b = 5.415 Å, c = 10.730 Å and β = 111.75° (Cao et al., Chemical Communications, 2013; COD 7109946). The relaxed volume is 5.2% smaller. In the measured cell, the relaxed fractional coordinates put every atom within 0.17 Å of its measured place."], "notes_on_the_results": {"notes": ["Relaxed Pb₂NbO₂(SeO₃)₂Cl: space group P2_1, 28 atoms in the primitive cell, 15.54 Å³ per atom, 6.32 g/cm³", "Neighbours: Pb1 has 5 O at 2.48 to 2.72 Å and 1 Cl at 2.88 Å [2 more O at 3.10 to 3.14 Å]. Pb2 has 6 O at 2.47 to 2.82 Å and 2 Cl at 2.88 and 3.07 Å. Nb has 6 O at 1.79 to 2.15 Å [NbO₆ octahedron, uneven bonds, angles 78 to 102°]. Se1 and Se2 have 3 O at 1.67 to 1.75 Å [SeO₃ trigonal pyramid]. Cl has 3 Pb (2 at 2.88 and 1 at 3.07 Å). O1 has 1 Se at 1.67 Å and 2 Pb at 2.50 and 2.60 Å. O2 and O4 have 1 Se at 1.72 to 1.74 Å, 1 Nb at 2.09 to 2.15 Å (Se–O–Nb 118°) and 1 Pb at 2.58 to 2.72 Å. O3 has 1 Se at 1.75 Å and 1 Nb at 2.07 Å (Se–O–Nb 116°). O5 has 1 Nb at 1.79 Å and 1 Pb at 2.57 Å (Nb–O–Pb 154°). O6 and O7 have 1 Se at 1.71 to 1.73 Å and 3 Pb at 2.47 to 2.82 Å. O8 has 2 Nb at 1.91 and 1.95 Å (142° apart). The shortest Pb–Se distance is 3.38 Å, Nb–Nb 3.65 Å and Pb–Pb 3.97 Å.", "Formation energy: −1.680 eV per atom, from fcc Pb (space group Fm-3m), bcc Nb (space group Im-3m), trigonal Se (space group P3_121), Cl₂ molecules and O₂ molecules.", "Magnetism: no moments survive from a start with parallel spins.", "Band gap (LDA): 2.33 eV, indirect, from a point near k = (0.5, 0.4, −0.06) to Γ. The least direct gap is 2.50 eV, at the zone-boundary point k = (0, 0, 0.5). Spin–orbit coupling, which is left out, may narrow this gap. In our tests on 186 insulators with lead, pooled over methods from PBE and r²SCAN to hybrids and G₀W₀, it took 0.3 eV off the gap in the median, and up to 1.4. Here k is in the reciprocal axes of the conventional cell."]}, "run_times": {"this_calculation": ["The learned potential PET-MAD, first guess at the structure, which DFT may not use (28 atoms): 14 s on 4 vCPUs (AMD EPYC).", "LDA single point (28 atoms, 24 k-points, spin-polarised): 27 s on 4 vCPUs (AMD EPYC).", "LDA single point (28 atoms, 96 k-points): 31 s on 16 vCPUs (Intel Xeon).", "LDA relaxation (28 atoms, 24 k-points, 9 steps): 54 s on 16 vCPUs (AMD EPYC).", "LDA single point with band energies, 3 runs (28 atoms, 24 k-points): from 12 s (bands at 40 k-points) to 32 s (bands at 65 k-points) on 16 vCPUs, summing to 72 s.", "Together these used 45 vCPU-minutes."]}}